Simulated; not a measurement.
{"formula": "Ca2Cu2Al3", "space_group": "C2/m", "property": "electric field gradients and quadrupole couplings", "method": {"name": "r²SCAN", "program": "dft", "known_error": "In our tests on 74 crystals, 83 quadrupole couplings of various elements lay typically 10% from the measured ones, and within 25% four times in five, though small ones can be far off."}, "notes": ["The gradients are for atoms at rest. Vzz is the tensor's principal value of largest size. A coupling is the size of eQVzz/h, for the isotope's tabulated quadrupole moment Q (Stone, IAEA, INDC(NDS)-0833, 2021). A site's number counts its element's sites in the structure's order."], "caution": "Some of these results are doubtful; see the notes after them.", "structure": {"cell": {"a": 10.71, "b": 4.137, "c": 7.231, "beta": 121.03}, "sites": [["Ca", "4i", 0.3623, 0, 0.2297], ["Cu", "4i", 0.3735, 0, 0.7982], ["Al", "2a", 0, 0, 0], ["Al", "4i", 0.1491, 0, 0.4351]], "relaxed_in": "r²SCAN", "starting_structure": "a calculated one from the Alexandria database"}, "values": {"sites": {"Ca": {"Vzz_1e21_V_per_m2": -2.59, "asymmetry": 0.81, "isotope": "43Ca", "quadrupole_coupling_size_MHz": 2.56, "highest_NQR_line_MHz": 0.509}, "Cu": {"Vzz_1e21_V_per_m2": 1.53, "asymmetry": 0.73, "Vzz_axis": "at 79° to its shortest bond (to Al)", "isotope": "63Cu", "quadrupole_coupling_size_MHz": 8.12, "highest_NQR_line_MHz": 4.4}, "Al1": {"Vzz_1e21_V_per_m2": -1.67, "asymmetry": 0.77, "isotope": "27Al", "quadrupole_coupling_size_MHz": 5.92, "highest_NQR_line_MHz": 1.63}, "Al2": {"Vzz_1e21_V_per_m2": 1.88, "asymmetry": 0.33, "isotope": "27Al", "quadrupole_coupling_size_MHz": 6.67, "highest_NQR_line_MHz": 1.96}}}, "ground_state": {"method": "r²SCAN", "program": "dft", "energy_above_hull_meV_per_atom": 16, "magnetic_order": "none"}, "notes_on_the_results": {"notes": ["At Cu, a coarser mesh of k-points changes the gradient by 5%.", "By Löwdin's projections, Cu's d orbitals hold 9.71 electrons, and dxy + dx²−y² − (dxz + dyz)/2 − dz² is −0.06, with z along the axis of Vzz. These counts move charge from anions to cations, so they compare only between sites with like neighbours, and to about 0.03 electron. A positive imbalance makes Vzz more positive, but uneven p orbitals, which aren't counted, often outweigh it.", "At Ca, Al1 and Al2, a coarser mesh of k-points may change the gradient by up to a quarter, or by 0.04 × 10²¹ V/m² where it is small.", "Where the asymmetry is near 1, Vzz's sign and axis say little."]}, "run_times": {"this_property": ["r²SCAN single point with electric field gradients, 2 runs (7 atoms): 13 s (1,323 k-points) and 21 s (2,916 k-points) on 16 vCPUs (AMD EPYC).", "r²SCAN single point (7 atoms, 672 k-points): 7 s on 16 vCPUs (AMD EPYC).", "Together these used 11 vCPU-minutes."]}}